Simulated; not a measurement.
{"formula": "ZrSn2F8", "space_group": "C2/m", "property": "Mössbauer parameters", "of": {"nucleus": "119Sn"}, "method": {"name": "r²SCAN+rVV10", "program": "dft", "known_error": "In our tests its isomer shifts missed 27 measured ones by 0.12 mm/s on average, and its splittings were typically a quarter off, and too large for tin(II)."}, "notes": ["The parameters are for atoms at rest. Velocities are for the γ ray of 23.87 keV. The splitting has the sign of eQVzz, for the excited level's tabulated quadrupole moment Q of −132 mb (Stone, IAEA, INDC(NDS)-0833, 2021).", "The isomer shift is against CaSnO₃ or SnO₂, from the density at the nucleus by a straight line that is fitted to the measured shifts of 27 sites. How well it ranks similar crystals hasn't been tested.", "Spin–orbit coupling is left out, which can move the gradients at and beside Sn. In our tests it moved some heavy elements' by next to nothing, and Bi's in Bi₂Se₃ by over half.", "The remaining notes are on the crystal's structure and ground state.", "The gap of a halide in r²SCAN+rVV10 is typically 25 to 35% too narrow, by our tests."], "structure": {"cell": {"a": 14.858, "b": 3.859, "c": 5.583, "beta": 112}, "sites": [["Zr", "2a", 0, 0, 0], ["Sn", "4i", 0.3248, 0, 0.3523], ["F", "4i", 0.0959, 0, 0.3922], ["F", "4i", 0.1278, 0, 0.9545], ["F", "4i", 0.2803, 0, 0.6779], ["F", "4i", 0.5013, 0, 0.7978]], "relaxed_in": "r²SCAN+rVV10", "starting_structure": "a calculated one from the Alexandria database"}, "values": {"sites": {"Sn": {"isomer_shift_mm_per_s": 4.31, "quadrupole_splitting_mm_per_s": 1.36, "Vzz_1e21_V_per_m2": -15.8, "asymmetry": 0.49, "Vzz_axis": "towards a neighbouring F"}}}, "ground_state": {"method": "r²SCAN+rVV10", "program": "dft", "energy_above_hull_meV_per_atom": 75, "magnetic_order": "none"}, "notes_on_the_results": {"notes": ["By Löwdin's projections, Sn's valence shell holds 1.87 s and 0.97 p electrons, of which the p orbital along the axis of Vzz holds 0.40 electrons, and the two across it 0.29 each on average. These counts move charge from anions to cations, so they compare only between sites with like neighbours, and to about 0.03 electron. In our tests an imbalance of under 0.2 electron followed the gradient poorly. In a few test crystals an s electron was worth about +3.6 mm/s of shift, and a p electron −0.4.", "The remaining notes are on the crystal's structure and ground state.", "Another structure of this formula, one from Alexandria in space group C2/m too but with its atoms arranged differently, lies 26 meV per atom below the crystal."]}, "run_times": {"this_property": ["r²SCAN+rVV10 single point with electric field gradients (11 atoms, 315 k-points): 7 s on 16 vCPUs (AMD EPYC).", "r²SCAN+rVV10 single point (11 atoms, 315 k-points): 9 s on 16 vCPUs (AMD EPYC).", "Together these used 4.3 vCPU-minutes."]}}